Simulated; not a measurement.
{"material": "amorphous SiO₂/largely crystalline HfO₂ with an oxide layer of 50% B and 50% La", "family": "dipole layers between amorphous silica and largely crystalline hafnia", "design": {"dopant": "B", "codopant": "La", "share": 50}, "added_cations_1e14_per_cm2": {"B": 3.63, "La": 3.63}, "method": "Learned potentials made this structure. NEP89 quenched the two films, and PET-MAD relaxed them, and then, with every mass set to 25 u, melted the middle of the stack at 5000 K, held it at 3200 K for 4.5 ps, cooled it to 1400 K in 9 ps and then to 100 K, and relaxed it. r²SCAN at 500 eV (PAW, Γ point, dipole correction) then relaxed it for up to 12 steps, towards 0.12 eV/Å. Atoms tagged 0 stayed where the potentials put them, and those tagged 2 moved as one body. The undoped stacks' and crystalline oxides' values were calculated beforehand in the DFT code, with the same PAW files. A threshold shift is the vacuum step of a blank, which is the same stack with a layer of HfO₂, less this stack's.", "check_against_measurements": "This method missed its check: for six elements, differences between mean shifts were 0.32 V off, where 0.25 was allowed and predicting no change gives 0.44. That supports a large change's direction, and not its size. The other quantities are unchecked.", "limits": "There is no silicon channel, gate metal or fixed charge, and the layer was put at the interface by hand. The potentials have no explicit long-range electrostatics. PET-MAD's energies favour large dipoles more than r²SCAN's do, so it probably exaggerates differences between layers. The slab's free faces can set its gap. The melt's height is fixed by an assumed volume for each oxide, which the added thickness mostly repeats.", "note": "This is one small glass. Its step scatters from glass to glass by 0.6 to 1.2 V, depending on the layer, so only the mean of many is a prediction. A state's shares are as the DFT code divides it among the atoms, and another division would give other shares.", "zero_of_the_shifts": "The blank only adds HfO₂ to HfO₂, which should shift nothing, yet its vacuum step lies 0.26 ± 0.05 V from that of the stack with no layer, for an unknown cause. So the zero of these shifts is unsure by about that much, and those from the blank were mostly more negative than the measured ones.", "threshold_shift_of_all_cells_V": {"mean": -0.439, "standard_error": 0.071, "cells": 127, "mean_from_the_stack_with_no_layer": -0.179}, "r2SCAN": {"vacuum_step_hafnia_less_silica_eV": -1.541, "slab_gap_eV": 4.362, "highest_filled_state_shares": {"O": 0.95, "Si": 0.0, "Hf": 0.05, "La": 0.0, "B": 0.0}, "lowest_empty_state_shares": {"O": 0.39, "Si": 0.0, "Hf": 0.61, "La": 0.0, "B": 0.0}, "threshold_shift_V": 0.246, "largest_force_left_eV_per_angstrom": 0.037, "dopants": {"B": {"effective_coordination_number": 2.9, "oxygen_bond_angstrom": 1.369, "share_of_its_oxygens_on_Si": 0.25, "share_of_its_oxygens_on_Hf": 0.67}, "La": {"effective_coordination_number": 4.5, "oxygen_bond_angstrom": 2.353, "share_of_its_oxygens_on_Si": 0.72, "share_of_its_oxygens_on_Hf": 0.28}}, "Si_O_Si_bridges": 40, "oxygens_on_one_Si": 16, "O_O_bonds": 0}, "structure_from_the_learned_potentials": {"cell_angstrom": [10.5, 10.5, 29.0], "elements": "O O Si O O O O Si O O O Si O O O Si O Si Si O O O O O O O Si O Si Si O O O Si O O Si O Si O Si O O O O Si O O Si O Si O O O O Si O O Si O O Si Si O O Si Si O Si Si O O O O Hf O O O O O O O O O Hf Hf O Hf Hf O O Hf O Hf O O O Hf O Hf Hf O O O O O O Hf Hf O O O Hf Hf O O Hf O Hf O O Hf O O O Hf O O O O Hf Hf O Hf O O O Hf O O O O Hf Hf O La B O O B O La O O La O O B O La O O B O", "tags": "10001001100001100100101100100110101011111001100111110011100001001111001122121112221222121112211211212121222122111212121122221221111222112111212111111111111111111111", "positions_angstrom": [[6.379, 9.173, 9.834], [10.329, 9.98, 5.419], [3.38, 1.358, 6.122], [6.757, 5.049, 8.316], [0.624, 9.086, 9.93], [6.169, 8.656, 5.619], [4.841, 9.188, 7.801], [3.276, 0.875, 14.657], [6.955, 5.411, 15.376], [3.032, 5.545, 5.194], [8.821, 7.913, 5.495], [7.364, 7.682, 6.162], [7.902, 3.769, 6.347], [8.145, 7.483, 10.312], [3.183, 1.892, 10.365], [0.332, 0.782, 6.238], [10.494, 8.426, 7.528], [4.222, 2.08, 9.104], [10.331, 9.633, 8.617], [9.469, 2.91, 8.343], [9.433, 4.343, 10.836], [4.723, 3.605, 8.943], [4.499, 6.202, 9.293], [5.345, 0.935, 9.346], [10.488, 4.592, 6.639], [1.016, 7.548, 5.228], [10.205, 3.529, 9.654], [3.54, 8.05, 5.856], [9.413, 3.357, 6.783], [7.82, 6.199, 16.454], [0.297, 5.379, 12.974], [0.295, 0.471, 7.841], [0.233, 2.128, 10.261], [10.304, 8.426, 5.897], [4.408, 10.327, 15.007], [1.853, 0.997, 5.802], [0.425, 9.116, 11.558], [6.874, 8.316, 12.726], [3.037, 2.269, 11.917], [5.562, 4.121, 13.558], [0.297, 1.629, 11.783], [9.912, 2.078, 5.915], [6.963, 6.157, 5.859], [5.921, 4.738, 10.961], [0.863, 4.587, 9.132], [3.625, 4.202, 5.96], [1.872, 6.428, 7.36], [1.399, 8.083, 12.27], [7.682, 8.545, 9.18], [3.794, 9.367, 10.213], [5.497, 4.969, 9.382], [0.798, 0.13, 11.962], [3.558, 1.579, 7.729], [3.666, 2.724, 5.271], [3.614, 3.771, 12.052], [5.011, 9.827, 9.3], [3.459, 1.178, 13.028], [4.324, 0.111, 5.655], [2.386, 6.914, 5.876], [5.187, 4.408, 6.328], [7.48, 7.823, 7.762], [8.109, 7.766, 11.917], [4.714, 9.126, 6.2], [2.556, 3.998, 7.184], [9.432, 8.765, 12.16], [9.379, 4.96, 12.361], [4.923, 4.801, 12.268], [1.47, 2.572, 12.401], [6.7, 4.818, 6.705], [1.29, 4.928, 7.596], [8.523, 6.323, 12.564], [8.777, 9.745, 9.034], [6.504, 5.777, 23.742], [1.254, 8.531, 21.981], [10.259, 3.103, 17.09], [1.246, 5.804, 21.79], [8.64, 7.762, 18.929], [6.888, 7.53, 16.773], [7.904, 5.292, 17.864], [4.758, 8.533, 21.969], [4.757, 0.558, 21.784], [6.505, 0.527, 23.737], [3.256, 5.062, 16.277], [3.002, 5.779, 23.735], [10.007, 9.651, 22.278], [8.252, 1.814, 23.374], [5.124, 4.395, 18.181], [8.253, 7.063, 23.371], [3.856, 3.224, 17.1], [1.535, 9.694, 17.385], [1.089, 4.271, 18.088], [4.754, 1.816, 23.368], [4.753, 3.282, 21.979], [4.663, 0.52, 19.574], [6.705, 4.522, 20.128], [10.004, 8.216, 23.806], [6.376, 1.738, 19.214], [8.22, 0.814, 19.69], [6.502, 8.219, 23.793], [4.76, 5.562, 19.726], [4.754, 7.068, 23.363], [0.981, 7.511, 18.709], [6.502, 2.968, 23.802], [8.261, 3.144, 16.468], [1.25, 3.279, 21.978], [10.001, 5.774, 23.742], [8.26, 8.528, 21.981], [10.168, 8.967, 18.316], [9.999, 4.398, 22.271], [10.001, 2.966, 23.799], [6.22, 7.036, 19.608], [9.966, 5.11, 20.102], [8.187, 5.988, 19.758], [3.001, 4.399, 22.271], [9.856, 10.062, 19.947], [3.007, 8.218, 23.792], [2.968, 8.522, 18.338], [10.007, 0.526, 23.75], [6.836, 3.458, 14.913], [3.273, 6.83, 19.336], [3.002, 2.968, 23.798], [3.007, 9.651, 22.267], [8.26, 0.552, 21.793], [4.755, 5.803, 21.786], [3.021, 4.5, 20.179], [1.252, 1.815, 23.37], [3.008, 0.527, 23.735], [8.845, 2.504, 18.878], [8.114, 10.143, 17.872], [6.595, 9.89, 20.124], [6.998, 3.339, 18.12], [6.504, 4.4, 22.273], [8.25, 3.275, 21.978], [1.251, 7.065, 23.37], [7.417, 9.924, 15.553], [9.374, 1.724, 12.467], [8.251, 5.802, 21.789], [1.388, 5.585, 19.526], [5.732, 2.767, 16.471], [4.862, 9.483, 18.137], [1.25, 0.556, 21.789], [3.665, 1.792, 18.449], [6.511, 9.651, 22.268], [6.665, 8.588, 18.485], [3.586, 7.452, 16.683], [0.008, 7.569, 14.402], [2.942, 6.407, 16.084], [3.274, 2.375, 15.342], [9.631, 9.287, 16.321], [8.472, 2.432, 13.174], [1.829, 0.263, 15.235], [5.766, 8.599, 14.715], [9.295, 6.538, 15.96], [7.488, 1.877, 13.859], [3.116, 7.324, 10.676], [0.541, 1.274, 17.047], [4.204, 6.226, 12.464], [8.371, 9.831, 16.438], [1.936, 6.646, 15.168], [2.03, 4.385, 14.196], [0.381, 3.578, 15.36], [8.557, 3.838, 13.263], [1.309, 0.29, 16.521], [3.138, 9.725, 20.036]]}, "structure_after_r2SCAN": {"cell_angstrom": [10.5, 10.5, 29.0], "elements": "O O Si O O O O Si O O O Si O O O Si O Si Si O O O O O O O Si O Si Si O O O Si O O Si O Si O Si O O O O Si O O Si O Si O O O O Si O O Si O O Si Si O O Si Si O Si Si O O O O Hf O O O O O O O O O Hf Hf O Hf Hf O O Hf O Hf O O O Hf O Hf Hf O O O O O O Hf Hf O O O Hf Hf O O Hf O Hf O O Hf O O O Hf O O O O Hf Hf O Hf O O O Hf O O O O Hf Hf O La B O O B O La O O La O O B O La O O B O", "tags": "10001001100001100100101100100110101011111001100111110011100001001111001122121112221222121112211211212121222122111212121122221221111222112111212111111111111111111111", "positions_angstrom": [[6.395, 9.113, 9.841], [10.329, 9.98, 5.419], [3.38, 1.358, 6.122], [6.757, 5.049, 8.316], [0.696, 9.121, 9.883], [6.169, 8.656, 5.619], [4.841, 9.188, 7.801], [3.765, 1.088, 14.704], [7.472, 5.552, 15.354], [3.032, 5.545, 5.194], [8.821, 7.913, 5.495], [7.364, 7.682, 6.162], [7.902, 3.769, 6.347], [8.264, 7.499, 10.327], [3.357, 1.858, 10.395], [0.332, 0.782, 6.238], [10.494, 8.426, 7.528], [4.299, 2.06, 9.071], [10.331, 9.633, 8.617], [9.469, 2.91, 8.343], [9.573, 4.311, 10.872], [4.723, 3.605, 8.943], [4.521, 6.181, 9.271], [5.468, 0.945, 9.233], [10.488, 4.592, 6.639], [1.016, 7.548, 5.228], [10.271, 3.504, 9.64], [3.54, 8.05, 5.856], [9.413, 3.357, 6.783], [8.389, 6.332, 16.383], [0.671, 5.425, 12.863], [0.295, 0.471, 7.841], [0.413, 2.144, 10.232], [10.304, 8.426, 5.897], [4.938, 10.617, 15.129], [1.853, 0.997, 5.802], [0.616, 9.175, 11.497], [7.133, 8.315, 12.774], [3.308, 2.253, 11.94], [5.981, 4.269, 13.544], [0.576, 1.666, 11.755], [9.912, 2.078, 5.915], [6.963, 6.157, 5.859], [6.087, 4.772, 10.898], [0.889, 4.587, 9.119], [3.625, 4.202, 5.96], [1.872, 6.428, 7.36], [1.618, 8.151, 12.194], [7.72, 8.521, 9.192], [3.864, 9.48, 10.224], [5.521, 4.955, 9.366], [1.067, 0.158, 11.916], [3.558, 1.579, 7.729], [3.666, 2.724, 5.271], [3.966, 3.708, 12.118], [5.079, 9.85, 9.272], [3.802, 1.21, 13.06], [4.324, 0.111, 5.655], [2.386, 6.914, 5.876], [5.187, 4.408, 6.328], [7.48, 7.823, 7.762], [8.352, 7.764, 11.934], [4.714, 9.126, 6.2], [2.556, 3.998, 7.184], [9.655, 8.8, 12.144], [9.713, 4.993, 12.364], [5.209, 4.813, 12.268], [1.752, 2.588, 12.397], [6.7, 4.818, 6.705], [1.29, 4.928, 7.596], [8.824, 6.334, 12.552], [8.784, 9.75, 9.044], [7.27, 6.004, 23.652], [2.02, 8.758, 21.892], [10.841, 3.274, 17.081], [2.011, 6.03, 21.7], [9.398, 7.91, 18.852], [7.521, 7.686, 16.753], [8.562, 5.441, 17.79], [5.524, 8.759, 21.88], [5.522, 0.784, 21.695], [7.27, 0.753, 23.648], [3.878, 5.324, 16.143], [3.767, 6.005, 23.646], [10.772, 9.877, 22.189], [9.018, 2.04, 23.285], [5.758, 4.615, 18.1], [9.018, 7.289, 23.282], [4.362, 3.495, 17.092], [2.245, 9.946, 17.41], [1.906, 4.37, 17.982], [5.52, 2.042, 23.278], [5.518, 3.508, 21.889], [5.376, 0.724, 19.472], [7.42, 4.707, 20.043], [10.769, 8.442, 23.717], [7.09, 1.896, 19.142], [8.961, 1.015, 19.608], [7.267, 8.445, 23.704], [5.517, 5.79, 19.647], [5.519, 7.294, 23.273], [1.734, 7.681, 18.616], [7.267, 3.194, 23.713], [8.813, 3.267, 16.402], [2.015, 3.505, 21.889], [10.767, 6.0, 23.652], [9.026, 8.754, 21.892], [10.917, 9.147, 18.288], [10.765, 4.624, 22.182], [10.766, 3.192, 23.71], [7.004, 7.231, 19.586], [10.739, 5.283, 19.985], [8.94, 6.138, 19.659], [3.766, 4.626, 22.182], [10.592, 10.245, 19.906], [3.773, 8.444, 23.703], [3.727, 8.733, 18.21], [10.773, 0.752, 23.661], [7.291, 3.609, 14.874], [4.048, 7.018, 19.137], [3.767, 3.194, 23.709], [3.772, 9.877, 22.178], [9.025, 0.778, 21.704], [5.521, 6.029, 21.696], [3.774, 4.727, 20.098], [2.018, 2.041, 23.281], [3.774, 0.753, 23.646], [9.507, 2.734, 18.825], [8.881, 10.31, 17.815], [7.357, 10.087, 20.054], [7.583, 3.505, 18.03], [7.27, 4.626, 22.183], [9.016, 3.501, 21.889], [2.016, 7.291, 23.281], [8.176, 10.041, 15.501], [9.673, 1.718, 12.484], [9.017, 6.029, 21.7], [2.149, 5.752, 19.399], [6.238, 2.949, 16.453], [5.625, 9.67, 18.038], [2.015, 0.782, 21.7], [4.342, 2.013, 18.433], [7.276, 9.877, 22.178], [7.428, 8.772, 18.458], [4.229, 7.726, 16.458], [0.503, 7.762, 14.356], [3.547, 6.65, 15.922], [3.778, 2.606, 15.343], [10.38, 9.41, 16.277], [8.793, 2.454, 13.175], [2.321, 0.488, 15.249], [6.297, 8.881, 14.829], [9.857, 6.642, 15.861], [7.742, 1.956, 13.804], [3.369, 7.389, 10.748], [1.038, 1.414, 17.089], [4.37, 6.166, 12.498], [9.125, 9.977, 16.392], [2.483, 6.873, 15.068], [2.492, 4.569, 14.121], [0.909, 3.699, 15.342], [8.986, 3.857, 13.336], [1.87, 0.491, 16.546], [3.902, 9.888, 19.946]]}, "run_times": ["melt and quench of 2 cells with the learned potential PET-MAD, 64 runs (164 atoms): 2,577 to 6,967 s each on 4 vCPUs (AMD EPYC, Intel Xeon).", "r²SCAN relaxation, 128 runs (164 atoms): 108 to 1,309 s each on 16 vCPUs (AMD EPYC, Intel Xeon).", "HSE06 single point, 4 runs (164 atoms): 462 to 639 s each on 16 vCPUs (AMD EPYC)."]}